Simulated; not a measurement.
{"formula": "RhPd2", "space_group": "Immm", "property": "electric field gradients and quadrupole couplings", "method": {"name": "r²SCAN", "program": "our DFT code", "known_error": "In our tests on 74 crystals, none a known magnet or with a U, 83 quadrupole couplings lay typically 10% from the measured ones, but small ones can be far off, and in four salts with nearly degenerate d orbitals Fe's Mössbauer splittings were mostly 1.6 to 3 times too large."}, "notes": ["The gradients are for atoms at rest. Vzz is the tensor's principal value of largest size. A coupling is the size of eQVzz/h, for the isotope's tabulated quadrupole moment Q (Stone, IAEA, INDC(NDS)-0833, 2021).", "The gradient at Pd is what is left of large parts that cancel. In our repeats of gradients over 0.3 × 10²¹ V/m² that passed our other checks, our DFT code's and VASP's sizes differed by over a quarter at 3 of 36 sites of Pd and 12 of 55 of Pt.", "The gradients are those of the magnetic state, whose order, uneven filling of the orbitals or slight distortion can give a site a gradient or an asymmetry that the structure's symmetry forbids. Where it makes a site's atoms differ, the largest is given. An NQR line leaves out the hyperfine field of that order, which would split it.", "The remaining notes are on the crystal's structure and ground state.", "r²SCAN can give a metal moments that are too large, or that the real one lacks, and can choose the wrong order."], "caution": "Some of these results are doubtful; see the notes after them.", "values": {"sites": {"Rh": {"Vzz_1e21_V_per_m2": 1.45, "asymmetry": 0.31}, "Pd": {"Vzz_1e21_V_per_m2": 0.92, "asymmetry": 0.71, "Vzz_axis": "along c (along its bonds to Pd and Rh)", "isotope": "105Pd", "quadrupole_coupling_size_MHz": 14.7, "highest_NQR_line_MHz": 4.08}}}, "structure": {"cell": {"a": 2.743, "b": 3.911, "c": 8.236}, "sites": [["Rh", "2a", 0, 0, 0], ["Pd", "4i", 0, 0, 0.335]], "relaxed_in": "r²SCAN", "starting_structure": "a calculated one from the Alexandria database"}, "ground_state": {"method": "r²SCAN", "program": "our DFT code", "energy_above_hull_meV_per_atom": 60, "magnetic_order": "ferromagnetic"}, "notes_on_the_results": {"notes": ["By Löwdin's projections, Pd's d orbitals hold 9.24 electrons, and dxy + dx²−y² − (dxz + dyz)/2 − dz² is +0.02, with z along the axis of Vzz. These counts move charge from anions to cations, so they compare only between sites with like neighbours, and to about 0.03 electron. A positive imbalance makes Vzz more positive, but uneven p orbitals, which aren't counted, often outweigh it.", "At Rh, a coarser mesh of k-points may change the gradient by up to a quarter, or by 0.04 × 10²¹ V/m² where it is small.", "The remaining notes are on the crystal's structure and ground state.", "The ground state leaves out spin–orbit coupling, which is strong on Rh, and can change or remove the moments, and with them the order and any gap."]}, "run_times": {"this_property": ["Our DFT code, r²SCAN single point with electric field gradients, 2 runs (3 atoms, spin-polarised): 35 s (9,000 k-points) and 81 s (24,000 k-points) on 16 vCPUs (Intel Xeon).", "Our DFT code, r²SCAN single point (3 atoms, 4,608 k-points, spin-polarised): 3.1 min on 4 vCPUs (Intel Xeon).", "Together these used 43 vCPU-minutes."]}}